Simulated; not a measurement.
{"formula": "Rb2CoBr4", "space_group": "Pnma", "property": "band gap and magnetic moments under pressure", "method": {"name": "r²SCAN+U+rVV10 (U = 2.3 eV on Co), from cells of slightly less and more volume with the shape and atoms relaxed, at 0 K", "program": "dft", "known_error": "In our tests of r²SCAN on nine mostly stiff crystals without moments, the gap's dE/d ln V was on average 1.0 eV from the measured one and its dE/dP 7 meV per GPa, though a soft crystal's error per GPa can be many times that, and those tests say nothing of a magnet's slopes."}, "notes": ["The remaining notes are on the crystal's structure and ground state.", "In our tests on five chlorides and bromides, the gap in r²SCAN with a U was up to 1.5 eV too narrow.", "r²SCAN+U+rVV10 can choose the wrong magnetic order, or give one to a crystal that really has none."], "caution": "Some of these results are doubtful; see the notes after them.", "structure": {"cell": {"a": 9.687, "b": 7.48, "c": 13.16}, "sites": [["Rb", "4c", 0.0201, 0.25, 0.1704], ["Rb", "4c", 0.3766, 0.25, 0.9149], ["Co", "4c", 0.2744, 0.25, 0.5753], ["Br", "4c", 0.0217, 0.25, 0.9076], ["Br", "4c", 0.184, 0.25, 0.4046], ["Br", "8d", 0.1751, 0.508, 0.6544]], "relaxed_in": "r²SCAN+U+rVV10 (U = 2.3 eV on Co)", "starting_structure": "a calculated one from the Materials Project"}, "values": {"gap_slope_with_pressure_meV_per_GPa": -89.9, "gap_slope_with_log_volume_eV": 1.28, "least_direct_gap_slope_with_log_volume_eV": 1.25, "log_moment_slope_with_log_volume": 0.01, "hydrostatic_bulk_modulus_GPa": 14.2}, "ground_state": {"method": "r²SCAN+U+rVV10", "program": "dft", "energy_above_hull_meV_per_atom": 0, "band_gap_eV": 3.25, "magnetic_order": "antiferromagnetic"}, "notes_on_the_results": {"notes": ["With 2% less and more volume (steps of 0.02 in ln V), and the shape and atoms relaxed, in the same magnetic order, the pressure changes by +0.30 and −0.27 GPa, which is a bulk modulus of 14.2 GPa. Each 1% of volume changes a by 0.20%, b by 0.32% and c by 0.48%.", "The r²SCAN+U+rVV10 gap changes by −26 meV when squeezed and by +25 meV when stretched, so dE/d ln V is 1.28 eV and dE/dP is −89.9 meV per GPa.", "The least direct gap changes by −25 meV when squeezed and by +25 meV when stretched, so its dE/d ln V is 1.25 eV and its dE/dP is −87.6 meV per GPa.", "The integral of the spin density's size, which is 0.43 μB per atom, changes by −0.03% when squeezed and by +0.03% when stretched, so d ln m/d ln V is 0.01.", "Its elastic constants didn't settle whether the structure is mechanically stable, and these results are for it with its symmetry kept."]}, "run_times": {"this_property": ["r²SCAN+U+rVV10 relaxation in a fixed cell, 7 runs (56 atoms, 24 k-points, spin-polarised): from 85 s (3 steps) to 7.0 min (5 steps) on 16 vCPUs, summing to 25 min.", "r²SCAN+U+rVV10 single point with band energies, 3 runs (56 atoms, 24 k-points, bands at 26 k-points, spin-polarised): 1.8 to 3.6 min each on 16 vCPUs, summing to 8.3 min.", "Together these used 8.8 vCPU-hours."]}}